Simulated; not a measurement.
{"film": "amorphous In–Ga oxide (In:Ga = 1:5)", "defect": "two H in an oxygen vacancy", "method": "Plane-wave PAW DFT in VASP 6.6.1, with the potentials In_d, Ga_d_GW, Zn, O and H, at 450 eV, in a periodic amorphous cell of about 72 metal atoms, made self-consistent at the one k-point (¼, ¼, ¼). Each run begins with a rough one in PBEsol, which in a charged cell gives a BRMIX warning, as it starts from neutral atoms. Every run is a single point at a structure that r²SCAN relaxed in our DFT code, in a cell that a learned potential had quenched. A defect's structure is a minimum from a search about one site. It needn't be the lowest there, nor its charge the stable one. The cell has one defect for about 100 O, and a uniform background cancels any charge. Its O are matched to the perfect film's by the least movement, which also names any vacant site, and a distance from the defect is from the nearest of that site and its H. r²SCAN and LAK are meta-GGAs, and HSE06 is a screened hybrid. A quadrupole coupling, as NMR sees it, is C_Q = eQV_zz/h, where V_zz is the largest principal value in size of the electric field gradient at the nucleus, with the atoms at rest and no spin. η is that tensor's asymmetry, from 0 to 1, and near 1 the sign of C_Q means little. Q is 2.85783 for ²H, −25.58 for ¹⁷O, 772 for ¹¹⁵In, 107 for ⁷¹Ga and 122 for ⁶⁷Zn, in mb (Pyykkö, Mol. Phys. 116, 1328, 2018), the last good to 8%. The cores are frozen, so their polarisation is left out. The atoms described are any H, any hydroxyl's O, the nearest metal to any H on metal and, where electrons are trapped, the nearby metal or pair of metals whose spheres gain most s electrons in r²SCAN. Beside an H, those must also match the metals that hold the electrons in our DFT code. If that leaves no O or no metal, the most changed one is added, which is that within 4 Å whose 1s level the defect moves most, up or down. In, Ga and Zn count as bonded to O within 2.65, 2.35 and 2.5 Å, and to H within 2.45, 2.2 and 2.25, and H to O within 1.3.", "film's_making": "The film is modelled by 8 cubic, periodic and stoichiometric cells of 180 atoms, with no surface and no hydrogen of their own. A learned potential cooled each from a melt, at 10 K/ps from 1,900 to 700 K, at no pressure. r²SCAN relaxed the cells to zero pressure, though a cube keeps a shear stress of about 1 GPa, and aged them: it put a vacancy (neutral, and +2) or a proton at each O, or a hydride beside each metal atom, relaxed, undid that and relaxed again, and kept any form that was over 0.04 eV lower with no O–O or metal–metal bond. A wider search can still find lower ones. A sputtered or ALD film isn't made so, and its structure may differ.", "known_errors": "Against PySCF's r²SCAN with all electrons in 11 small molecules, the gradients at In, Ga and Zn were on average 10 to 12% too small with the usual potentials, and 2 to 4% with semicore ones, which free the next s and p shells. With either they were about 4% too small at O, and 3% too large at H. In four cells of amorphous InGaZnO₄, semicore potentials raised In's by 10%, Ga's by 9% and Zn's by 4%. No value here is corrected for that. In five defects' cells with the usual potentials, a cutoff of 600 eV or four k-points moved an element's in r²SCAN by under 1% on average. No larger cell was tried, and no second code has repeated a film.", "lab_check": "Against seven measured couplings of Zn, Ga and O in crystalline oxides and hydroxides, r²SCAN's median miss was 20%, which misses our bar of 15%, LAK's 20% and HSE06's 18%. r²SCAN's were 20 to 26% too small at three Ga, 43% at the one Zn, and up to 17% too large at three O. With semicore potentials, which we tried afterwards, its median miss was 18%. We found none at In or H, or in a film.", "series": "Quadrupole couplings: pairs of H in oxygen vacancies in amorphous In–Ga oxide (In:Ga = 1:5)", "cell": {"name": "cell 7, site 94", "atoms_with_no_defect": "In12 Ga60 O108", "side_Å": 12.94, "film's_density_g/cm³": 5.5}, "charge": "0", "hydrogen_is": "two H on metals", "metals_about_the_vacant_site_in_the_perfect_film": "Ga3", "atoms_within_4_Å_of_the_defect_or_described_below,_by_their_numbers_in_this_cell,_xyz_in_Å": "the vacant site: -0.25 -0.06 -0.29; H 179: 0.00 0.00 0.00; H 180: -1.37 0.25 -2.02; Ga 16: 1.55 0.36 0.46; Ga 40: -0.87 0.62 -3.58; Ga 37: -1.51 -1.62 -1.80; Ga 70: -0.94 1.76 0.54; O 177: -0.35 -1.29 -3.37; O 94: -2.61 1.60 -0.54; O 156: 0.82 1.84 1.41; O 89: -3.36 -1.26 -1.64; O 81: -1.80 2.31 -3.51; O 158: 2.25 0.53 -1.35; O 73: -1.81 0.67 1.88; O 133: -0.19 -2.67 -1.06; O 163: -0.17 2.62 -1.00; O 129: 2.04 -1.03 1.66; Ga 29: -2.73 2.80 -1.95; O 115: 1.01 1.04 -3.80; O 84: -2.41 -2.31 0.56; O 152: -1.61 0.33 -5.31; Ga 71: -4.66 -0.16 -2.33; O 93: -4.19 0.85 -3.78; In 11: 1.86 -0.95 -2.96; O 87: 2.48 -2.24 -1.40; Ga 12: 1.43 -3.32 -0.30; In 9: 1.47 2.57 -2.24; O 147: 3.46 0.94 0.94; O 97: 0.57 -3.39 1.46; O 125: -2.23 -3.45 -2.19; O 164: -1.42 -1.92 2.99; Ga 47: -1.23 -3.23 1.70; In 10: -3.10 -1.10 2.13; Ga 43: -4.12 1.43 0.47; Ga 55: 1.46 -2.41 2.77; Ga 33: -0.62 -2.55 -4.71; O 102: -1.48 3.43 1.32", "nuclei": [{"nucleus": "²H of atom 179", "is": "an H on metal", "neighbours_(and_how_many_O_each_metal_has)": "Ga at 1.66 Å (4 O), Ga at 2.07 Å (5 O); nearest O at 2.46 and 2.68 Å", "C_Q_MHz": {"r²SCAN": 0.049, "LAK": 0.051, "HSE06": 0.05}, "η": {"r²SCAN": 0.48, "LAK": 0.47, "HSE06": 0.5}}, {"nucleus": "²H of atom 180", "is": "an H on metal", "neighbours_(and_how_many_O_each_metal_has)": "Ga at 1.67 Å (4 O), Ga at 1.90 Å (4 O); nearest O at 2.28 and 2.36 Å", "C_Q_MHz": {"r²SCAN": 0.047, "LAK": 0.049, "HSE06": 0.049}, "η": {"r²SCAN": 0.62, "LAK": 0.62, "HSE06": 0.6}}, {"nucleus": "¹⁷O of atom 177", "is": "the most changed O within 4 Å", "neighbours_(and_how_many_O_each_metal_has)": "Ga at 1.87 Å (4 O), Ga at 1.98 Å (4 O), Ga at 1.99 Å (4 O), In at 2.28 Å (6 O); H at 2.28 Å", "from_the_defect_Å": 2.28, "in_the_perfect_film": "Ga at 1.86 Å (4 O), Ga at 1.97 Å (4 O), Ga at 2.15 Å (5 O), In at 2.40 Å (6 O)", "moved_from_there_Å": 0.4, "in_the_perfect_film_in_r²SCAN": {"C_Q_MHz": 2.54, "η": 0.93}, "C_Q_MHz": {"r²SCAN": -1.76, "LAK": -1.7, "HSE06": -1.81}, "η": {"r²SCAN": 0.85, "LAK": 0.83, "HSE06": 0.87}}, {"nucleus": "⁷¹Ga of atom 16", "is": "the nearest metal to an H on metal", "neighbours": "O at 1.90, 1.90, 1.95 and 2.05 Å; H at 1.66 Å; nearest metal Ga at 2.86 Å", "from_the_defect_Å": 1.66, "in_the_perfect_film": "O at 1.89, 1.90, 1.93, 1.95 and 2.07 Å; nearest metal Ga at 2.83 Å", "moved_from_there_Å": 0.08, "in_the_perfect_film_in_r²SCAN": {"C_Q_MHz": -10.2, "η": 0.99}, "C_Q_MHz": {"r²SCAN": 10.5, "LAK": 10.6, "HSE06": 10.8}, "η": {"r²SCAN": 0.99, "LAK": 0.98, "HSE06": 0.98}}, {"nucleus": "⁷¹Ga of atom 40", "is": "the nearest metal to an H on metal", "neighbours": "O at 1.90, 1.93, 1.94 and 1.99 Å; H at 1.67 Å; nearest metal Ga at 2.94 Å", "from_the_defect_Å": 1.67, "in_the_perfect_film": "O at 1.85, 1.85, 1.86 and 1.89 Å; nearest metal Ga at 2.99 Å", "moved_from_there_Å": 0.37, "in_the_perfect_film_in_r²SCAN": {"C_Q_MHz": 22.1, "η": 0.64}, "C_Q_MHz": {"r²SCAN": 15.2, "LAK": 15.3, "HSE06": 15.4}, "η": {"r²SCAN": 0.29, "LAK": 0.32, "HSE06": 0.3}}], "other_atoms_within_4_Å": {"columns": "the atom (and its neighbours), its distance from the defect in Å, C_Q in MHz in the perfect film in r²SCAN, the same here in r²SCAN, LAK and HSE06, and η here in r²SCAN", "rows": ["Ga 37 (4 O and 1 H, was 5 O) 1.90 28.6 -26.0 -26.3 -27.1 0.82", "Ga 70 (5 O and 1 H, was 6 O) 2.07 -4.0 10.6 10.7 10.8 0.92", "O 94 (Ga3) 2.36 4.10 5.35 5.06 5.49 0.43", "O 156 (Ga3) 2.46 -5.20 5.02 4.62 5.23 0.88", "O 89 (Ga3) 2.53 6.58 6.20 5.85 6.38 0.52", "O 81 (Ga3) 2.57 6.76 5.56 5.29 5.69 0.27", "O 158 (In2Ga2) 2.68 2.64 2.49 2.44 2.51 0.87", "O 73 (InGa2, was InGa3) 2.70 4.28 6.07 5.73 6.25 0.34", "O 133 (Ga3) 2.73 4.79 5.10 4.88 5.26 0.89", "O 163 (In2Ga) 2.77 -5.18 4.98 4.66 5.14 0.98", "O 129 (Ga3) 2.83 5.31 4.89 4.58 5.09 0.65", "Ga 29 (4 O) 2.89 17.5 -13.5 -13.5 -13.9 0.44", "O 115 (In3Ga) 3.07 -2.19 -2.70 -2.66 -2.71 0.62", "O 84 (InGa2, was InGa3) 3.24 -2.48 4.07 3.83 4.25 0.74", "O 152 (Ga3) 3.30 6.51 6.56 6.28 6.70 0.41", "Ga 71 (4 O) 3.33 17.1 15.0 14.9 15.4 0.76", "O 93 (InGa2) 3.37 5.63 5.99 5.70 6.14 0.71", "In 11 (6 O) 3.51 127 74 72 78 0.34", "O 87 (InGa2) 3.62 5.38 5.59 5.18 5.82 0.06", "Ga 12 (5 O) 3.62 15.1 13.5 13.7 14.0 0.39", "In 9 (6 O) 3.67 -281 -259 -257 -273 0.72", "O 147 (Ga4) 3.71 2.96 3.05 2.95 3.10 0.35", "O 97 (Ga3) 3.73 5.92 5.85 5.48 6.03 0.27", "O 125 (Ga4, was Ga3) 3.81 5.00 2.88 2.74 2.97 0.36", "O 164 (InGa2) 3.83 4.70 4.86 4.48 5.07 0.25", "Ga 47 (4 O) 3.85 15.5 -13.7 -13.7 -14.3 0.97", "In 10 (5 O) 3.88 -297 -299 -297 -314 0.71", "Ga 43 (4 O, was 5 O) 3.89 20.0 27.9 27.8 28.5 0.35", "Ga 55 (4 O) 3.95 -14.7 -15.6 -15.6 -16.1 0.64", "Ga 33 (4 O) 3.96 12.9 -13.8 -13.9 -14.4 0.73", "O 102 (In2Ga) 3.97 4.23 4.37 4.02 4.61 0.47"]}, "run_times": ["r²SCAN ground state, with core levels and field gradients, in VASP, 2 runs (180 to 181 atoms): 568 to 677 s each on 16 vCPUs (AMD EPYC, Intel Xeon).", "LAK ground state, with core levels and field gradients, in VASP (181 atoms): 767 s on 16 vCPUs (Intel Xeon).", "HSE06 ground state, with core levels and field gradients, in VASP (181 atoms): 3,019 s on 16 vCPUs (AMD EPYC)."]}